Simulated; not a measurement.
{"formula": "Cu3AmTe3", "space_group": "R-3", "property": "electric field gradients and quadrupole couplings", "method": {"name": "r²SCAN", "program": "dft", "known_error": "In our tests on 74 crystals, none a known magnet or with a U, 83 quadrupole couplings lay typically 10% from the measured ones, but small ones can be far off, and in four salts with nearly degenerate d orbitals Fe's Mössbauer splittings were mostly 1.6 to 3 times too large."}, "notes": ["The gradients are for atoms at rest. Vzz is the tensor's principal value of largest size. A coupling is the size of eQVzz/h, for the isotope's tabulated quadrupole moment Q (Stone, IAEA, INDC(NDS)-0833, 2021).", "Spin–orbit coupling is left out, which can move the gradients at and beside Am and Te. In our tests it moved some heavy elements' by next to nothing, and Bi's in Bi₂Se₃ by over half.", "The gradients are those of the magnetic state, whose order, uneven filling of the orbitals or slight distortion can give a site a gradient or an asymmetry that the structure's symmetry forbids. Where it makes a site's atoms differ, the largest is given. An NQR line leaves out the hyperfine field of that order, which would split it.", "The remaining notes are on the crystal's structure and ground state.", "Nearly all the compounds of Am from which the hull is built are copies of like elements' compounds, so a missing competing phase is likelier than usual.", "A partly filled 5f shell has several states in r²SCAN, and a calculation can end in one that is up to 0.1 eV per atom above the lowest, with another gap and another ranking of the magnetic orders. In our tests, r²SCAN's volumes for metals with moments on americium ran from 4 to 15% too large. In our tests against measurement, r²SCAN bound trivalent americium too weakly, by about 0.8 eV for each Am atom, and tetravalent by 0.4. So it can make americium divalent where it really isn't.", "The ground state's moments on americium are the spins alone, without the orbital moments that spin–orbit coupling brings. In trivalent americium, the usual kind, the orbital moment cancels the spin, so americium may really have no moment.", "DFT can miss strong correlation in the 5f bands of americium, so the real states at the Fermi level may be quite different.", "r²SCAN can give a metal moments that are too large, or that the real one lacks, and can choose the wrong order."], "caution": "Some of these results are doubtful; see the notes after them.", "structure": {"cell": {"a": 7.428, "c": 21.727}, "sites": [["Cu", "18f", 0.008, 0.357, 0.1264], ["Am", "6c", 0, 0, 0.3342], ["Te", "18f", 0.0031, 0.3212, 0.9138]], "relaxed_in": "r²SCAN", "starting_structure": "a guess, made by putting other elements into another crystal's structure, with its cell estimated from like compounds, by learned potentials and a fit to DFT's volumes"}, "values": {"sites": {"Cu": {"Vzz_1e21_V_per_m2": -0.74, "asymmetry": 0.45, "Vzz_axis": "at 19° to its shortest bond (to Te)", "isotope": "63Cu", "quadrupole_coupling_size_MHz": 3.92, "highest_NQR_line_MHz": 2.03}, "Am": {"Vzz_1e21_V_per_m2": null}, "Te": {"Vzz_1e21_V_per_m2": -2.3, "asymmetry": 0.75}}}, "ground_state": {"method": "r²SCAN", "program": "dft", "energy_above_hull_meV_per_atom": 29, "magnetic_order": "ferromagnetic"}, "notes_on_the_results": {"notes": ["In 10²¹ V/m², Vzz comes out as −2.09 (asymmetry 0.00) at Am. That isn't given as a value, since the f shell may be partly filled, and this calculation can't be relied on for which of its orbitals are filled.", "By Löwdin's projections, Cu's d orbitals hold 9.82 electrons, and dxy + dx²−y² − (dxz + dyz)/2 − dz² is +0.02, with z along the axis of Vzz. These counts move charge from anions to cations, so they compare only between sites with like neighbours, and to about 0.03 electron. A positive imbalance makes Vzz more positive, but uneven p orbitals, which aren't counted, often outweigh it.", "At Te, a coarser mesh of k-points may change the gradient by up to a quarter, or by 0.04 × 10²¹ V/m² where it is small."]}, "run_times": {"this_property": ["r²SCAN single point with electric field gradients, 2 runs (14 atoms, spin-polarised): 2.0 min (320 k-points) and 3.3 min (648 k-points) on 16 vCPUs (Intel Xeon).", "r²SCAN single point (14 atoms, 392 k-points, spin-polarised): 2.7 min on 16 vCPUs (Intel Xeon).", "Together these used 2.1 vCPU-hours."]}}